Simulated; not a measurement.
{"material": "amorphous SiO₂/largely crystalline HfO₂ with an oxide layer of 75% Pa and 25% V", "family": "dipole layers between amorphous silica and largely crystalline hafnia", "design": {"dopant": "V", "codopant": "Pa", "share": 75}, "added_cations_1e14_per_cm2": {"Pa": 5.44, "V": 1.81}, "method": "Learned potentials made this structure. NEP89 quenched the two films, and PET-MAD relaxed them, and then, with every mass set to 25 u, melted the middle of the stack at 5000 K, held it at 3200 K for 4.5 ps, cooled it to 1400 K in 9 ps and then to 100 K, and relaxed it. r²SCAN at 500 eV (PAW, Γ point, dipole correction) then relaxed it for up to 12 steps, towards 0.12 eV/Å. Atoms tagged 0 stayed where the potentials put them, and those tagged 2 moved as one body. The undoped stacks' and crystalline oxides' values were calculated beforehand in the DFT code, with the same PAW files. A threshold shift is the vacuum step of a blank, which is the same stack with a layer of HfO₂, less this stack's.", "check_against_measurements": "This method missed its check: for six elements, differences between mean shifts were 0.32 V off, where 0.25 was allowed and predicting no change gives 0.44. That supports a large change's direction, and not its size. The other quantities are unchecked. No measured shift was compared for Pa. No measured shift was compared for V.", "limits": "There is no silicon channel, gate metal or fixed charge, and the layer was put at the interface by hand. The potentials have no explicit long-range electrostatics. PET-MAD's energies favour large dipoles more than r²SCAN's do, so it probably exaggerates differences between layers. The slab's free faces can set its gap. The melt's height is fixed by an assumed volume for each oxide, which the added thickness mostly repeats.", "note": "This is one small glass. Its step scatters from glass to glass by 0.6 to 1.2 V, depending on the layer, so only the mean of many is a prediction. A state's shares are as the DFT code divides it among the atoms, and another division would give other shares.", "zero_of_the_shifts": "The blank only adds HfO₂ to HfO₂, which should shift nothing, yet its vacuum step lies 0.26 ± 0.05 V from that of the stack with no layer, for an unknown cause. So the zero of these shifts is unsure by about that much, and those from the blank were mostly more negative than the measured ones.", "threshold_shift_of_all_cells_V": {"mean": -0.267, "standard_error": 0.06, "cells": 127, "mean_from_the_stack_with_no_layer": -0.001}, "r2SCAN": {"vacuum_step_hafnia_less_silica_eV": -1.154, "slab_gap_eV": 2.266, "highest_filled_state_shares": {"O": 0.95, "Si": 0.0, "Hf": 0.05, "Pa": 0.0, "V": 0.0}, "lowest_empty_state_shares": {"O": 0.27, "Si": 0.0, "Hf": 0.03, "Pa": 0.04, "V": 0.65}, "threshold_shift_V": -0.439, "largest_force_left_eV_per_angstrom": 0.134, "dopants": {"Pa": {"effective_coordination_number": 6.12, "oxygen_bond_angstrom": 2.209, "share_of_its_oxygens_on_Si": 0.19, "share_of_its_oxygens_on_Hf": 0.72}, "V": {"effective_coordination_number": 3.89, "oxygen_bond_angstrom": 1.707, "share_of_its_oxygens_on_Si": 0.14, "share_of_its_oxygens_on_Hf": 0.43}}, "Si_O_Si_bridges": 44, "oxygens_on_one_Si": 8, "O_O_bonds": 0}, "structure_from_the_learned_potentials": {"cell_angstrom": [10.5, 10.5, 30.0], "elements": "O O O Si O Si O Si O O O Si Si O Si O Si O O Si O O O Si Si O O O Si Si O Si O Si O Si O Si O Si O O Si O Si O O O O Si O O O O O O O O O O Si O Si O Si O O O O O Si O O O O O Hf O Hf Hf Hf Hf O O O O Hf O O Hf O O Hf O O Hf O O Hf O O O Hf O O O O Hf O Hf Hf O O O Hf O Hf O Hf O Hf O O Hf O O O O O O O O O O Hf Hf O Hf O Hf O O Hf O O O O O Pa O Pa O O O Pa V O Pa O O Pa O O O O Pa O V O O O O", "tags": "0001011001011100000101101101110001101010100110110100101011000011010100011111211122112121222222122211211121212212221112121112222121121121221221121111111111111111111111111111", "positions_angstrom": [[5.747, 2.725, 7.752], [1.735, 3.892, 5.784], [0.318, 4.396, 7.93], [6.227, 3.062, 9.263], [6.294, 5.914, 7.612], [4.568, 3.864, 11.566], [0.953, 3.94, 10.336], [0.259, 4.372, 6.303], [9.318, 0.576, 5.522], [6.778, 6.552, 13.617], [5.131, 6.697, 5.516], [9.701, 7.452, 10.724], [0.582, 5.138, 9.346], [10.238, 10.249, 12.753], [8.843, 1.992, 6.182], [10.344, 5.91, 5.899], [7.461, 5.685, 8.714], [9.013, 8.357, 6.162], [1.593, 8.544, 7.886], [7.035, 8.118, 10.319], [6.5, 4.325, 5.561], [5.908, 8.981, 9.555], [6.994, 0.739, 12.746], [5.953, 2.95, 6.163], [1.784, 7.858, 9.353], [6.865, 8.412, 11.888], [3.918, 0.04, 8.749], [9.88, 5.94, 10.12], [7.784, 7.686, 13.032], [4.386, 9.005, 9.028], [9.634, 3.344, 5.692], [9.035, 6.769, 6.364], [1.346, 0.962, 8.554], [1.402, 3.507, 11.818], [5.309, 2.645, 12.324], [6.416, 5.857, 5.983], [0.613, 8.199, 10.417], [2.049, 9.017, 6.403], [6.546, 1.756, 10.198], [10.226, 0.905, 8.585], [6.946, 6.519, 10.001], [4.352, 7.884, 7.855], [3.193, 3.701, 6.512], [1.777, 6.244, 9.163], [5.174, 6.268, 13.324], [0.735, 9.336, 5.546], [3.212, 8.376, 10.036], [5.092, 5.292, 12.041], [9.304, 1.963, 7.751], [5.92, 1.281, 11.674], [8.743, 6.346, 7.936], [9.842, 10.011, 7.858], [9.188, 7.235, 12.268], [4.4, 3.028, 5.598], [8.6, 8.402, 9.979], [3.531, 5.275, 6.993], [4.965, 3.792, 9.983], [2.995, 3.663, 11.841], [7.236, 1.981, 5.847], [2.794, 10.474, 6.511], [9.833, 9.723, 6.258], [7.792, 6.409, 5.408], [0.418, 0.606, 11.564], [7.762, 5.267, 18.852], [3.943, 6.858, 6.619], [9.99, 0.812, 10.205], [7.516, 4.09, 9.031], [8.237, 8.714, 14.179], [2.828, 7.73, 5.805], [3.059, 2.506, 7.634], [2.815, 0.906, 7.863], [4.748, 0.158, 11.591], [1.979, 8.082, 16.204], [2.485, 0.403, 20.442], [9.321, 2.354, 17.166], [0.38, 5.425, 18.737], [0.465, 5.726, 24.161], [7.386, 2.652, 18.904], [7.558, 6.752, 20.433], [2.031, 9.518, 19.235], [2.216, 8.39, 23.056], [7.464, 5.727, 24.161], [9.696, 7.758, 16.597], [0.928, 2.884, 18.578], [7.465, 6.979, 22.578], [2.461, 0.142, 17.459], [9.214, 8.39, 23.059], [3.918, 2.961, 18.787], [7.462, 4.255, 22.774], [5.711, 3.139, 23.063], [0.463, 9.505, 22.774], [9.212, 4.579, 24.588], [7.465, 0.474, 24.167], [7.462, 1.728, 22.586], [9.231, 8.048, 20.809], [0.464, 0.473, 24.168], [5.719, 9.827, 24.589], [2.214, 4.577, 24.591], [2.346, 4.313, 19.101], [6.808, 2.14, 15.768], [7.467, 9.508, 22.77], [5.763, 8.188, 20.869], [5.811, 9.399, 18.992], [0.765, 2.084, 12.152], [5.709, 1.771, 24.54], [5.78, 5.684, 20.603], [2.212, 7.019, 24.529], [0.42, 6.774, 20.514], [5.714, 7.022, 24.531], [3.963, 5.726, 24.159], [3.719, 9.454, 16.167], [3.96, 4.253, 22.771], [9.212, 9.825, 24.592], [9.216, 1.769, 24.54], [0.878, 6.694, 17.061], [0.913, 2.933, 15.514], [0.824, 1.347, 17.227], [2.211, 1.767, 24.542], [4.193, 5.87, 16.456], [5.711, 4.581, 24.585], [3.821, 1.786, 20.511], [5.723, 2.898, 20.934], [4.939, 9.894, 14.539], [2.212, 3.136, 23.066], [0.464, 6.978, 22.576], [3.964, 6.979, 22.576], [2.216, 9.824, 24.587], [1.549, 8.106, 13.118], [9.216, 7.02, 24.533], [0.657, 7.951, 18.788], [2.126, 8.205, 20.933], [0.464, 1.726, 22.584], [2.246, 5.764, 20.51], [7.296, 7.918, 18.724], [9.212, 3.138, 23.065], [4.013, 6.958, 20.437], [3.961, 1.727, 22.584], [5.717, 8.39, 23.057], [9.312, 5.457, 20.767], [3.966, 0.474, 24.167], [3.968, 9.506, 22.773], [7.805, 10.369, 19.416], [7.272, 1.464, 20.51], [0.464, 4.253, 22.774], [4.406, 5.551, 14.529], [7.751, 9.949, 16.627], [0.182, 0.088, 18.702], [1.904, 10.471, 11.347], [5.803, 4.194, 18.913], [0.782, 4.446, 13.002], [9.074, 9.176, 18.048], [5.708, 4.7, 16.938], [5.455, 0.465, 20.22], [10.483, 10.36, 16.09], [3.283, 9.379, 12.536], [8.435, 2.505, 15.66], [4.404, 7.649, 12.928], [0.41, 9.09, 14.497], [2.385, 10.117, 14.512], [3.866, 8.517, 19.043], [9.37, 3.833, 19.189], [2.363, 5.227, 17.077], [9.057, 2.651, 20.86], [8.887, 1.237, 14.708], [2.426, 3.198, 20.896], [6.937, 0.005, 14.758], [4.658, 7.727, 16.424], [0.206, 4.18, 14.642], [5.161, 10.229, 17.334], [8.965, 3.96, 14.762], [4.083, 5.694, 18.779], [0.376, 5.68, 15.35]]}, "structure_after_r2SCAN": {"cell_angstrom": [10.5, 10.5, 30.0], "elements": "O O O Si O Si O Si O O O Si Si O Si O Si O O Si O O O Si Si O O O Si Si O Si O Si O Si O Si O Si O O Si O Si O O O O Si O O O O O O O O O O Si O Si O Si O O O O O Si O O O O O Hf O Hf Hf Hf Hf O O O O Hf O O Hf O O Hf O O Hf O O Hf O O O Hf O O O O Hf O Hf Hf O O O Hf O Hf O Hf O Hf O O Hf O O O O O O O O O O Hf Hf O Hf O Hf O O Hf O O O O O Pa O Pa O O O Pa V O Pa O O Pa O O O O Pa O V O O O O", "tags": "0001011001011100000101101101110001101010100110110100101011000011010100011111211122112121222222122211211121212212221112121112222121121121221221121111111111111111111111111111", "positions_angstrom": [[5.747, 2.725, 7.752], [1.735, 3.892, 5.784], [0.318, 4.396, 7.93], [6.247, 3.064, 9.254], [6.294, 5.914, 7.612], [4.612, 3.932, 11.519], [1.125, 4.026, 10.297], [0.259, 4.372, 6.303], [9.318, 0.576, 5.522], [6.752, 6.694, 13.394], [5.131, 6.697, 5.516], [9.735, 7.499, 10.699], [0.627, 5.182, 9.319], [10.204, 10.43, 12.692], [8.843, 1.992, 6.182], [10.344, 5.91, 5.899], [7.461, 5.685, 8.714], [9.013, 8.357, 6.162], [1.593, 8.544, 7.886], [7.088, 8.18, 10.231], [6.5, 4.325, 5.561], [5.947, 9.02, 9.461], [7.022, 0.884, 12.874], [5.953, 2.95, 6.163], [1.815, 7.895, 9.359], [6.946, 8.623, 11.766], [3.918, 0.04, 8.749], [9.932, 5.969, 10.133], [7.776, 7.883, 12.956], [4.405, 9.016, 9.003], [9.634, 3.344, 5.692], [9.035, 6.769, 6.364], [1.346, 0.962, 8.554], [1.52, 3.597, 11.784], [5.55, 2.892, 12.319], [6.416, 5.857, 5.983], [0.653, 8.243, 10.425], [2.049, 9.017, 6.403], [6.647, 1.81, 10.219], [10.226, 0.905, 8.585], [6.969, 6.562, 9.991], [4.352, 7.884, 7.855], [3.193, 3.701, 6.512], [1.809, 6.292, 9.124], [5.136, 6.488, 13.109], [0.735, 9.336, 5.546], [3.232, 8.439, 10.039], [4.895, 5.455, 11.892], [9.304, 1.963, 7.751], [6.036, 1.446, 11.725], [8.743, 6.346, 7.936], [9.842, 10.011, 7.858], [9.2, 7.394, 12.249], [4.4, 3.028, 5.598], [8.656, 8.41, 9.873], [3.531, 5.275, 6.993], [4.977, 3.805, 9.94], [3.108, 3.442, 11.829], [7.236, 1.981, 5.847], [2.794, 10.474, 6.511], [9.833, 9.723, 6.258], [7.792, 6.409, 5.408], [0.399, 0.805, 11.533], [8.165, 5.781, 18.62], [3.943, 6.858, 6.619], [9.965, 0.925, 10.188], [7.516, 4.09, 9.031], [8.118, 8.9, 14.162], [2.828, 7.73, 5.805], [3.059, 2.506, 7.634], [2.815, 0.906, 7.863], [4.782, 0.421, 11.55], [2.34, 8.39, 16.001], [2.968, 0.944, 20.239], [9.642, 2.741, 16.947], [0.785, 5.912, 18.58], [0.894, 6.339, 23.904], [7.792, 3.234, 18.663], [7.986, 7.28, 20.221], [2.44, 10.066, 19.072], [2.645, 9.003, 22.799], [7.893, 6.34, 23.904], [10.082, 8.214, 16.325], [1.276, 3.409, 18.345], [7.895, 7.592, 22.32], [2.8, 0.633, 17.253], [9.643, 9.003, 22.802], [4.328, 3.541, 18.546], [7.892, 4.868, 22.516], [6.14, 3.752, 22.806], [0.893, 10.118, 22.516], [9.642, 5.192, 24.331], [7.895, 1.087, 23.91], [7.891, 2.341, 22.328], [9.681, 8.62, 20.488], [0.894, 1.086, 23.91], [6.148, 10.44, 24.332], [2.643, 5.19, 24.334], [2.743, 4.846, 18.889], [7.075, 2.438, 15.639], [7.896, 10.121, 22.513], [6.169, 8.812, 20.572], [6.31, 9.986, 18.538], [0.657, 2.299, 12.157], [6.138, 2.384, 24.282], [6.192, 6.262, 20.344], [2.642, 7.632, 24.272], [0.846, 7.279, 20.289], [6.143, 7.635, 24.274], [4.392, 6.339, 23.902], [3.838, 9.854, 15.946], [4.39, 4.866, 22.514], [9.641, 10.438, 24.334], [9.645, 2.382, 24.282], [1.188, 7.063, 16.851], [1.278, 3.106, 15.309], [1.16, 1.814, 17.071], [2.641, 2.38, 24.285], [4.532, 6.402, 16.267], [6.141, 5.194, 24.328], [4.262, 2.354, 20.264], [6.131, 3.463, 20.669], [4.913, 10.234, 14.247], [2.641, 3.749, 22.809], [0.893, 7.591, 22.319], [4.394, 7.592, 22.319], [2.646, 10.437, 24.329], [1.595, 8.459, 13.157], [9.646, 7.633, 24.276], [1.071, 8.433, 18.531], [2.577, 8.763, 20.676], [0.893, 2.339, 22.327], [2.685, 6.335, 20.265], [7.75, 8.402, 18.545], [9.641, 3.752, 22.808], [4.46, 7.586, 20.16], [4.39, 2.34, 22.327], [6.146, 9.003, 22.8], [9.711, 6.006, 20.533], [4.396, 1.087, 23.91], [4.398, 10.119, 22.516], [8.26, 10.884, 19.301], [7.676, 2.026, 20.261], [0.893, 4.866, 22.517], [4.409, 5.879, 14.395], [7.911, 10.246, 16.799], [0.598, 0.602, 18.678], [1.898, 10.71, 11.306], [6.189, 4.781, 18.678], [1.113, 4.71, 12.927], [9.559, 9.648, 18.018], [6.087, 5.256, 16.702], [5.867, 1.102, 19.672], [10.707, 10.714, 16.214], [3.329, 9.67, 12.487], [8.712, 2.637, 15.457], [4.434, 7.891, 12.683], [0.424, 9.472, 14.472], [2.375, 10.502, 14.397], [4.309, 9.128, 18.706], [9.743, 4.346, 18.916], [2.72, 5.686, 16.883], [9.462, 3.214, 20.596], [9.021, 1.19, 14.72], [2.839, 3.748, 20.644], [6.902, 0.181, 14.9], [5.066, 8.248, 16.122], [0.476, 4.362, 14.516], [5.488, 10.752, 16.79], [9.286, 3.936, 14.36], [4.492, 6.262, 18.528], [0.426, 5.758, 15.44]]}, "run_times": ["melt and quench of 2 cells with the learned potential PET-MAD, 64 runs (172 atoms): 1,989 to 6,439 s each on 4 vCPUs (AMD EPYC, Intel Xeon).", "r²SCAN relaxation, 128 runs (172 atoms): 423 to 2,079 s each on 16 vCPUs (AMD EPYC, Intel Xeon).", "HSE06 single point, 4 runs (172 atoms): 623 to 1,666 s each on 16 vCPUs (AMD EPYC, Intel Xeon)."]}